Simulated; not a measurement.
{"step": "CHCCHCHC* → CHCCH* + CHC*", "face": "ε-TaN(10-11)", "about": "Part of a network of reactions for the thermal atomic layer deposition of TaN on itself. The slab was cut from the crystal at rev-vdW-DF2's lattice (a = 5.210, c = 2.913 Å), and is 9.2 Å thick, with its lowest 58% of atoms held and N outermost. In rev-vdW-DF2 it had the lowest surface energy of 12 endings with the film's own formula, of 4 low-index faces that aren't polar, each in its smallest cell. In rev-vdW-DF2's tests of this slab with Cl, CO and an adatom, a finer k-mesh than the energies' moved an energy of adsorption by up to 0.02 eV (0.7%), a wider cell (where the site was the same) by 0.006 eV (0.3%), and more held layers by 0.03 eV (1.1%), where the percentages are of those energies' mean size. Vibrations are taken on a rigid slab, so by the reduced mass the stretch of a bond to one of its N, other than H's, can be a quarter or more too low. The film is taken to be this form of the crystal, though it may grow in another, or be amorphous.", "method": "Plane-wave PAW DFT in our DFT code. rev-vdW-DF2 made the structures and vibrations, from starts that learned potentials proposed, and r²SCAN+rVV10, optB88-vdW and RPBE are single points on those structures. optB88-vdW is close kin to rev-vdW-DF2, so their agreement shows little, and RPBE has no dispersion, so it binds large fragments too weakly. A star marks what is adsorbed. Each fragment is alone in its cell on a clean face, where a film that grows is crowded and rough. Energies are electronic, with no zero-point energy unless they say so. The slab is Ta48N48, with its lowest 56 atoms held, in a cell of 1.12 nm² by 25 Å, with a dipole correction. Its k-mesh is 2×2 shifted for structures and 3×3 shifted for energies, which are extrapolated from a Gaussian smearing of 0.2 eV. Each energy had a search for lower electronic states. rev-vdW-DF2's also tested for a magnet, and the other methods have spin only where it found one. Wavenumbers are with the slab held still, so by the reduced mass the stretch of a bond to one of its atoms is too low, by up to about half where that atom is much the lighter. Reactants and products are each at their lowest found, and apart, from runs that aren't among those timed here. Atoms count as bonded within 1.22 times the sum of their covalent radii plus 0.1 Å, and hollows of different stacking aren't told apart.", "search": "The learned potential PET-MAD began 18 scans and 40 guesses with the bonds half made, and refined the lowest, which it also tried at 24 other places. Another learned potential climbed from 32 copies of the lowest tops. A second search began from a low pose of CHCCHCHC* that DFT had relaxed, and DFT also tried pulling that apart. DFT tried 3 of the lowest paths, and a lower one may exist. Moves between sites and conformers are taken to be faster than the step. One calculator jumped between all these structures, which is the likely cause of any warning on its trajectory's energy.", "known_errors": ["Against 15 barriers of small molecules on Ru, Rh, Ir and NiAl, derived from measurements (three are those of functionals that match molecular beams, one of them RPBE), the mean absolute error was 0.41 eV (46% of the mean size) in rev-vdW-DF2, 0.50 (55%) in r²SCAN+rVV10, 0.35 (39%) in optB88-vdW and 0.16 (18%) in RPBE. On average rev-vdW-DF2 put the 7 from the gas 0.56 eV (77%) too low, the 5 splittings on the surface 0.29 eV (31%) too low and the 3 recombinations 0.28 eV (22%) too high. In rev-vdW-DF2, 29 differences between them of over 0.2 eV (0.87 on average) were 58% off, and 86% had the right sign. So rev-vdW-DF2 missed our pass mark (0.2 eV and 25%, with differences under 50% off and 85% right in sign). RPBE met it. Trends between faces are barely tested. No measured case had a halogen, a precursor or a large ligand, or was on Mo or a silicide.", "A random 162 steps were searched again on PET-MAD alone, about three times as hard and from another seed. In rev-vdW-DF2 its top was over 0.1 eV lower (about 14% of a typical barrier) in 24, and that much higher in 11. Only 10 of the lower ones were converged saddles that lead to the products, and those were at most 0.5 eV lower.", "As a test of the program alone, VASP made r²SCAN+rVV10 single points on the same structures for 1099 steps of smaller fragments without spin. Its barriers differed from our DFT code's by a mean 0.004 eV (0.6% of their mean size), and by at most 0.03."], "outcome": "The top is a saddle that was converged on DFT's forces, with a negative curvature along its mode. DFT relaxations from its two sides gave the structures before and after it. Those could stop at 0.05 eV/Å, so either may be a shelf and no true minimum.", "top_above_the_reactants_eV": {"rev-vdW-DF2": 1.01, "r²SCAN+rVV10": 1.05, "optB88-vdW": 1.03, "RPBE": 1.11, "range": "0.10 eV, 10% of their mean size (0.04 eV without RPBE)"}, "reaction_energy_eV": {"rev-vdW-DF2": -0.33, "r²SCAN+rVV10": -0.35, "optB88-vdW": -0.23, "RPBE": -0.15, "range": "0.20 eV, 75% of their mean size (0.12 eV without RPBE)", "signs": "agree"}, "rates": {"about": "By transition-state theory, at kT/h over the highest in free energy of the top and the two sides, with no tunnelling, diffusion or count of equivalent paths. Where two fragments meet, a constant is per site, and is to be multiplied by both coverages. The adsorbate's atoms vibrate harmonically on a rigid slab, with imaginary modes and those under 50 cm⁻¹ raised to that, which understates the entropy of what is loosely bound.", "°C": [200, 300, 400], "forward": {"rev-vdW-DF2_zero_point_change_to_the_top_eV": -0.11, "rev-vdW-DF2_prefactor_over_the_top_at_300_°C_per_s": "3.1e+13", "log10_rate_constant_per_s": {"rev-vdW-DF2": [3.8, 5.6, 6.8], "r²SCAN+rVV10": [3.4, 5.3, 6.6], "optB88-vdW": [3.6, 5.4, 6.7], "RPBE": [2.8, 4.8, 6.2], "range": [1.0, 0.8, 0.6], "range_without_RPBE": [0.4, 0.3, 0.2]}}, "backward": {"rev-vdW-DF2_zero_point_change_to_the_top_eV": -0.06, "rev-vdW-DF2_prefactor_over_the_top_at_300_°C_per_s": "4.6e+13", "log10_rate_constant_per_s": {"rev-vdW-DF2": [-0.1, 2.4, 4.1], "r²SCAN+rVV10": [-0.7, 1.9, 3.7], "optB88-vdW": [0.8, 3.1, 4.8], "RPBE": [0.8, 3.1, 4.8], "range": [1.5, 1.2, 1.1], "range_without_RPBE": [1.5, 1.2, 1.1]}}}, "in_rev-vdW-DF2": {"apart": {"CHCCHCHC*": "C to 2 Ta; C to 1 Ta (×2); C to 3 Ta (×2)", "CHCCH*": "C to 2 Ta; C to 3 Ta; C to 1 N and 2 Ta", "CHC*": "C to 3 Ta (×2)"}, "along_the_path": {"before": {"eV_against_the_top_on_the_structures_mesh": -0.62, "parting_C2–C4_Å": 1.48, "bonded": "C to 2 Ta (×2); C to 1 Ta (×2); C to 3 Ta"}, "top": {"eV_against_the_top_on_the_structures_mesh": 0.0, "parting_C2–C4_Å": 1.98, "bonded": "C to 2 Ta (×2); C to 1 Ta (×2); C to 3 Ta"}, "after": {"eV_against_the_top_on_the_structures_mesh": -0.66, "parting_C2–C4_Å": 3.0, "bonded": "C to 3 Ta (×2); C to 2 Ta (×2); C to 1 Ta"}}, "at_the_top": {"bonds_to_the_slab_Å": {"C1–Ta(s)": [2.22, 2.23], "C2–Ta(s)": [2.28], "C4–Ta(s)": [2.21], "C6–Ta(s)": [2.24, 2.35], "C7–Ta(s)": [2.16, 2.55, 2.67]}, "own_bonds_Å": {"C1–C2": 1.32, "C2–H3": 1.09, "C4–H5": 1.09, "C4–C6": 1.36, "C6–C7": 1.45, "C7–H8": 1.12}, "bader_charge_e": -2.27, "bader_charges_e": {"C1": -0.69, "C2": -0.29, "H3": 0.11, "C4": -0.28, "H5": 0.07, "C6": -0.49, "C7": -0.73, "H8": 0.03}, "work_function_eV": {"clean": 4.28, "with_it": 4.09}, "d_band_centre_of_the_bonded_atoms_when_clean_eV": 0.94, "largest_move_of_a_slab_atom_Å": 0.21, "wavenumbers_cm-1": "250i 111 189 257 275 344 367 376 420 467 555 598 621 673 728 930 1009 1033 1099 1367 1478 2820 3085 3121", "structure_Å": "C1 0.00 0.00 0.61; C2 -0.80 0.74 1.36; H3 -1.57 0.60 2.11; C4 -0.49 2.69 1.56; H5 0.08 2.64 2.49; C6 -0.74 3.80 0.81; C7 -0.33 5.19 0.79; H8 -0.05 5.62 1.78; Ta(s) 1.10 -0.81 -1.16; Ta(s) -0.15 1.93 -0.48; Ta(s) -2.22 4.44 -0.74; Ta(s) 1.23 4.42 -1.24; Ta(s) -0.13 6.92 -0.48"}}, "run_times": ["a search for a fragment's poses with the learned potential PET-MAD (104 atoms): 677 s on 16 vCPUs (AMD EPYC).", "a search for a step's saddles with the learned potential PET-MAD, 2 runs (104 atoms): 1,407 to 1,540 s each on 16 vCPUs (Intel Xeon).", "rev-vdW-DF2 search for a saddle and its ends in our DFT code, with the learned potential PET-MAD choosing the steps, 3 runs (104 atoms): 1,223 to 4,817 s each on 16 vCPUs (AMD EPYC, Intel Xeon).", "rev-vdW-DF2 relaxation of a slab in our DFT code (96 atoms): 72 s on 16 vCPUs (AMD EPYC).", "rev-vdW-DF2 single point on a slab in our DFT code, with a search for lower electronic states, 3 runs (96 to 104 atoms): 51 to 1,028 s each on 16 vCPUs (AMD EPYC, Intel Xeon).", "r²SCAN+rVV10 single point on a slab in our DFT code, with a search for lower electronic states, 2 runs (96 to 104 atoms): 212 to 514 s each on 16 vCPUs (AMD EPYC, Intel Xeon).", "optB88-vdW single point on a slab in our DFT code, with a search for lower electronic states, 2 runs (96 to 104 atoms): 78 to 155 s each on 16 vCPUs (AMD EPYC, Intel Xeon).", "RPBE single point on a slab in our DFT code, with a search for lower electronic states, 2 runs (96 to 104 atoms): 153 to 337 s each on 16 vCPUs (Intel Xeon).", "searches for saddles and their ends with a learned potential, and not DFT (104 atoms): 44 s on one shared H100.", "rev-vdW-DF2 force constants of an adsorbate by finite differences in our DFT code, 2 runs (104 atoms): 891 to 1,383 s each on 16 vCPUs (Intel Xeon)."]}